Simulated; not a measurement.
{"formula": "InTa(PO4)2", "space_group": "C2/m", "property": "refractive index and optical absorption", "method": {"name": "r²SCAN by independent particles, moved to HSE06's gap, without excitons, local fields, phonons or spin–orbit coupling", "program": "dft", "known_error": "In our tests on 54 crystals with direct gaps over 1.2 eV, it missed the refractive index measured below the gap by 3% on average, while Abbe numbers were about a quarter too high, and absorption near the edge was often only half the measured."}, "notes": ["The onsets share the error of HSE06's gap. In our tests on 25 oxides of early transition metals to which it gave 2 to 4 eV, HSE06 missed the measured gap, mostly an edge of absorption, by 0.4 eV on average, and was usually too wide.", "Coordinates of k are in the reciprocal axes of the conventional cell.", "The remaining notes are on the crystal's structure and ground state.", "The gap in r²SCAN is typically 20 to 30% too narrow, by our tests."], "caution": "Some of these results are doubtful; see the notes after them.", "values": {"refractive_index_at_long_wavelengths": 1.81, "electronic_permittivity": 3.29, "refractive_index_at_589_nm": 1.86, "refractive_index_at_589_nm_by_polarisation": {"along b": 1.84, "at 19° from a": 1.85, "at 21° from c": 1.89}, "birefringence_at_long_wavelengths": 0.041, "birefringence_at_589_nm": 0.049, "abbe_number": 24, "onset_of_direct_absorption_at_1_per_μm_eV": 3.89, "onset_above_band_gap_eV": 0.29, "onset_of_direct_absorption_at_10_per_μm_eV": 5.16, "direct_absorption_at_589_nm_per_μm": 0, "efficiency_of_an_ideal_solar_cell_0.5_μm_thick_by_direct_absorption_percent": 0.3}, "structure": {"cell": {"a": 8.621, "b": 5.242, "c": 8.384, "beta": 91.5}, "sites": [["In", "2a", 0, 0, 0], ["Ta", "2c", 0, 0, 0.5], ["P", "4i", 0.3518, 0, 0.7034], ["O", "4i", 0.2127, 0, 0.581], ["O", "4i", 0.3064, 0, 0.8722], ["O", "8j", 0.0491, 0.2633, 0.3411]], "relaxed_in": "r²SCAN", "starting_structure": "a calculated one from the Alexandria database"}, "ground_state": {"method": "r²SCAN", "program": "dft", "energy_above_hull_meV_per_atom": 76, "magnetic_order": "none"}, "notes_on_the_results": {"notes": ["Every transition is moved up by 0.72 eV, which makes the least direct gap 3.66 eV, as in HSE06. The band gap in HSE06 is 3.60 eV, and without phonons nothing is absorbed between the two.", "The transition across r²SCAN's least direct gap, at the zone-boundary point k = (1, 0, −0.5), is weak: its Kane energy 2|p|²/m is 0.18 eV, as a mean over polarisations. The first transition at that point whose mean Kane energy is 1 eV or more lies 2.12 eV higher.", "Some polarisation reaches 1 per μm at 3.69 eV, and at 4.08 eV all of them do, a spread of 0.39 eV. The first polarisation lies at 28° from c and the last along b, 90° apart.", "Up to 11 eV, the mean ε₂, smoothed, has peaks of 0.57 at 4.2 eV, 6.0 at 5.9 eV and 1.7 at 8.8 eV.", "Spin–orbit coupling, which is left out, narrows the least direct gap by 0.05 eV, and may move the onsets by as much."]}, "run_times": {"this_property": ["HSE06 single point with band energies (12 atoms, 63 k-points, bands at 6 k-points): 23 s on 16 vCPUs (AMD EPYC).", "r²SCAN single point with independent-particle optics, 2 runs (12 atoms, 96 k-points): 13 s (1 k-point for the optics, 26 empty bands) and 5.7 min (45 empty bands) on 4 vCPUs (AMD EPYC).", "Together these used 30 vCPU-minutes."]}}